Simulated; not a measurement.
{"subject": "a clean grain boundary", "material": "Ir (fcc)", "boundary": "Σ19 (331)[1-10] symmetric tilt boundary", "method": "Plane-wave PAW DFT in our DFT code, at 0 K, without vibrations or spin–orbit coupling. The cell is a periodic bicrystal of 28 atoms, with two equivalent boundaries about 13 Å apart. r²SCAN relaxed its atoms (to 0.01 eV/Å, from a shaken start in place of the program's test for saddles) and its third vector, with the other two held at r²SCAN's bulk lattice. The boundary's energy is the bicrystal's excess over the perfect crystal, on the same k-points in the plane. The work of separation is the energy to part one boundary into two faces in the same repeat, so it has no plastic work and no larger reconstruction. The faces are as the cut leaves them, and may keep part of the boundary. r²SCAN relaxed the faces on a coarser mesh, and their energy is on the bicrystal's. The values in PBEsol and RPBE are single points on r²SCAN's structures, scaled evenly to each method's own bulk volume. The bicrystal's mesh has 208 k-points, a Gaussian smearing of 0.15 eV is extrapolated to none, and the smooth cutoff's middle is 570 eV in r²SCAN, 450 eV in PBEsol and 450 eV in RPBE. The search for lower electronic states was on for these energies.", "search": "Potentials only proposed the structures. 1,495 trials, many with annealing, varied the grains' slide and the boundary's number of atoms, in repeats of up to 4 coincidence cells. Most ran on the learned potential NEP89, and the learned potential PET-MAD ranked the best. The first two searches, which were independent, ended on the same energy. r²SCAN relaxed 3 candidates, and this is the lowest that ended soundly, or the simplest within 0.003 J/m² plus 0.7% of it. The cut is the weakest that the potential found among 12 flat and wavy ones, with the two weakest compared in r²SCAN.", "lab_check": "This sort missed its lab check, of clean boundaries in metals. The median of three of our higher-energy boundaries stood for a polycrystal. The energies were measured hot, and ours are at 0 K. Works of separation are unchecked.", "our_tests": "These are of samples from all our crystals. Of 62 boundaries searched again, about three times as long and from other seeds, 4 fell by 3 to 5% in energy and no other by over 1%. In 30, grains 1.7 times as thick changed the energy by 1.3% on average (at most 6.5%), and the excess volume by 0.03 Å (10% of its mean). Relaxing 13 again, with no symmetry and the program's own tolerances and test for saddles, left 12 within 0.5%, while one grain of the other transformed. On six, VASP's r²SCAN was within 3% of our DFT code's in the work of separation, and in the energy within 4%, or 0.003 J/m² for a twin of 0.02.", "geometry": {"relation": "The upper grain is the lower one turned by 180° about the boundary's normal.", "disorientation_deg": 26.5, "lower_grain's_directions": {"x": "[1-10]", "y": "[11-6]"}, "r²SCAN_lattice_constants_A": [3.845, 3.845, 3.845], "in_series": ["symmetric tilt about [1-10], at 153.5° (the tilt angle, which is 0° on (001))"]}, "boundary_energy_J_m2": {"r²SCAN": 1.421, "PBEsol": 1.562, "RPBE": 1.303}, "work_of_separation_J_m2": {"r²SCAN": 4.51, "PBEsol": 4.79, "RPBE": 3.64}, "agreement": "The methods agree on the sign of the boundary's energy, and span 18% of r²SCAN's value. The methods agree on the sign of the work of separation, and span 25% of r²SCAN's value.", "r²SCAN_form": {"about": "A bond joins atoms within 3.28 Å. An atom is disturbed if its nearest shells, of twelve or more atoms, lie, as a root mean square, over a tenth of the shortest bond from their places in either grain. A hole's radius is the distance from its middle to the nearest nucleus. Counts are for one boundary.", "excess_volume_A3_per_A2": 0.33, "repeat_in_coincidence_cells": 1, "repeat's_area_A2": 16.1, "the_boundary's_plane_is": "no mirror or glide plane", "disturbed_atoms_per_nm2": 37.2, "net_bonds_missing_per_nm2": 31.0, "bonds_cut_in_separation_per_nm2": 24.8, "shortest_distances_A": {"bicrystal": {"Ir–Ir": 2.53}, "bulk": {"Ir–Ir": 2.72}}, "roomiest_hole's_radius_A": {"bicrystal": 2.14, "bulk": 1.92}}, "r²SCAN_sites": {"about": "The 6 most disturbed of the boundary's unlike sites, and then the bulk's.", "columns": ["element", "height_over_the_boundary_A", "in_each_repeat", "bonds", "shortest_bond_A", "mean_bond_A", "voronoi_volume_A3", "bader_charge_e"], "rows": [["Ir", 0.66, 1, 10, 2.61, 2.67, 15.1, -0.03], ["Ir", -0.65, 1, 9, 2.53, 2.69, 16.0, 0.0], ["Ir", -1.56, 1, 11, 2.61, 2.69, 14.6, -0.01], ["Ir", 1.46, 1, 10, 2.53, 2.69, 15.2, -0.01], ["Ir", -2.35, 1, 11, 2.66, 2.72, 15.1, 0.01], ["Ir", 2.36, 1, 11, 2.69, 2.71, 14.8, 0.01], ["Ir", "bulk", null, 12, 2.72, 2.72, 14.2, 0.0]]}, "r²SCAN_other_forms": [{"repeat_in_coincidence_cells": 2, "boundary_energy_J_m2": 1.457, "excess_volume_A3_per_A2": 0.32}, {"repeat_in_coincidence_cells": 1, "boundary_energy_J_m2": 1.615, "excess_volume_A3_per_A2": 0.38}], "r²SCAN_structure": {"about": "The relaxed bicrystal, in Cartesian Å. One boundary lies at z = 12.68, and the other at about 0.", "cell": [[2.719, 0.0, 0.0], [1.359, 5.926, 0.0], [0.0, 0.0, 25.35]], "atoms": ["Ir 1.36 1.83 0.66", "Ir 2.72 3.98 1.46", "Ir 2.72 0.24 2.36", "Ir 1.36 2.44 3.23", "Ir 2.72 4.61 4.10", "Ir 2.72 0.87 5.00", "Ir 1.36 3.05 5.88", "Ir 2.72 5.22 6.73", "Ir 2.72 1.48 7.63", "Ir 1.36 3.66 8.53", "Ir 2.72 5.86 9.37", "Ir 2.72 2.08 10.32", "Ir 1.36 4.29 11.12", "Ir 1.36 0.55 12.02", "Ir 2.72 4.10 13.34", "Ir 1.36 1.94 14.13", "Ir 1.36 5.69 15.03", "Ir 2.72 3.49 15.91", "Ir 1.36 1.32 16.78", "Ir 1.36 5.06 17.67", "Ir 2.72 2.88 18.56", "Ir 1.36 0.71 19.40", "Ir 1.36 4.45 20.30", "Ir 2.72 2.27 21.20", "Ir 1.36 0.07 22.04", "Ir 1.36 3.84 23.00", "Ir 2.72 1.64 23.79", "Ir 2.72 5.37 24.70"]}, "run_times": ["search for the boundary's low forms, on the learned potential NEP89 (in LAMMPS) and the learned potential PET-MAD, 2 runs: 329 to 352 s each on 16 vCPUs (AMD EPYC, Intel Xeon).", "r²SCAN relaxation of the bulk, in our DFT code (1 atoms): 14 s on 16 vCPUs (AMD EPYC).", "r²SCAN relaxation of one form of the boundary, with single points of it and of the perfect crystal, in our DFT code, 2 runs (28 atoms): 186 to 189 s each on 8 vCPUs (AMD EPYC).", "r²SCAN relaxation of one form of the boundary, with single points of it and of the perfect crystal, in our DFT code (60 atoms): 179 s on 16 vCPUs (AMD EPYC).", "r²SCAN single points of the bicrystal and the perfect crystal, in our DFT code, 3 runs (14 to 60 atoms): 394 to 1,235 s each on 16 vCPUs (AMD EPYC).", "search for the weakest cut, on the learned potential PET-MAD (28 atoms): 69 s on 16 vCPUs (AMD EPYC).", "r²SCAN relaxation and single point of the cleaved cell, in our DFT code, 2 runs (28 atoms): 341 to 348 s each on 16 vCPUs (AMD EPYC).", "PBEsol relaxation of the bulk, in our DFT code (1 atoms): 16 s on 16 vCPUs (AMD EPYC).", "PBEsol single points of the bicrystal and the perfect crystal, in our DFT code (14 atoms): 243 s on 8 vCPUs (AMD EPYC).", "PBEsol single point of the cleaved cell, in our DFT code (28 atoms): 108 s on 16 vCPUs (AMD EPYC).", "RPBE relaxation of the bulk, in our DFT code (1 atoms): 12 s on 16 vCPUs (AMD EPYC).", "RPBE single points of the bicrystal and the perfect crystal, in our DFT code (14 atoms): 299 s on 8 vCPUs (AMD EPYC).", "RPBE single point of the cleaved cell, in our DFT code (28 atoms): 136 s on 16 vCPUs (AMD EPYC)."]}